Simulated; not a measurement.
{"formula": "SnTa3(PO4)6", "space_group": "R3", "property": "band gap and magnetic moments under pressure", "method": {"name": "r²SCAN, from cells of slightly less and more volume with the shape and atoms relaxed, at 0 K", "program": "dft", "known_error": "In our tests of r²SCAN on nine mostly stiff crystals without moments, the gap's dE/d ln V was on average 1.0 eV from the measured one and its dE/dP 7 meV per GPa, though a soft crystal's error per GPa can be many times that, and those tests say nothing of a magnet's slopes."}, "notes": ["The slopes leave out spin–orbit coupling, which can change them.", "The remaining notes are on the crystal's structure and ground state.", "The magnetic orders were compared without spin–orbit coupling, which is strong on Ta, and can change which is lowest.", "r²SCAN can choose the wrong magnetic order, or give one to a crystal that really has none."], "caution": "The crystal's structure or ground state is in some doubt; see the notes after the results.", "values": {"gap_slope_with_pressure_meV_per_GPa": 24.7, "gap_slope_with_log_volume_eV": -1.59, "least_direct_gap_slope_with_log_volume_eV": -1.64, "log_moment_slope_with_log_volume": null, "hydrostatic_bulk_modulus_GPa": 64.5}, "structure": {"cell": {"a": 8.702, "c": 22.167}, "sites": [["Sn", "3a", 0, 0, -0.0007], ["Ta", "3a", 0, 0, 0.2152], ["Ta", "3a", 0, 0, 0.4995], ["Ta", "3a", 0, 0, 0.7137], ["P", "9b", 0.0016, 0.2872, 0.6076], ["P", "9b", 0.005, 0.7203, 0.1052], ["O", "9b", 0.0098, 0.1889, 0.5512], ["O", "9b", 0.0098, 0.1899, 0.2649], ["O", "9b", 0.0474, 0.8342, 0.7628], ["O", "9b", 0.0597, 0.8439, 0.0511], ["O", "9b", 0.1547, 0.6788, 0.1163], ["O", "9b", 0.1586, 0.6807, 0.8287], ["O", "9b", 0.1629, 0.4559, 0.3299], ["O", "9b", 0.1767, 0.4593, 0.6121]], "relaxed_in": "r²SCAN", "starting_structure": "a guess, made by putting other elements into another crystal's structure, and relaxing or resizing it with learned potentials"}, "ground_state": {"method": "r²SCAN", "program": "dft", "energy_above_hull_meV_per_atom": 3, "band_gap_eV": 0.16, "band_gap_with_spin_orbit_eV": 0.13, "magnetic_order": "ferromagnetic", "kind_of_order_is_decided_in_this_method": false}, "notes_on_the_results": {"notes": ["With 1% less and more volume (steps of 0.01 in ln V), and the shape and atoms relaxed, in the same magnetic order, the pressure changes by +0.62 and −0.67 GPa, which is a bulk modulus of 64.5 GPa. Each 1% of volume changes a by 0.15% and c by 0.71%.", "The r²SCAN gap changes by +17 meV when squeezed and by −15 meV when stretched, so dE/d ln V is −1.59 eV and dE/dP is 24.7 meV per GPa.", "The least direct gap changes by +17 meV when squeezed and by −16 meV when stretched, so its dE/d ln V is −1.64 eV and its dE/dP is 25.4 meV per GPa.", "The moments are too weak for a slope, at 0.032 μB per atom. From the squeezed cell to the stretched one, the integral of the spin density's size is 0.032, 0.032 and 0.032 μB per atom.", "The remaining notes are on the crystal's structure and ground state.", "The magnetic order is undecided, since the lowest states are too close to rank with confidence.", "Without a U, the gap in r²SCAN of a compound with moments on an open d shell can be several times too narrow."]}, "run_times": {"this_property": ["r²SCAN relaxation in a fixed cell, 7 runs (34 atoms, 98 k-points, spin-polarised): from 58 s (2 steps) to 2.4 min (9 steps) on 16 vCPUs (AMD EPYC), summing to 11 min.", "r²SCAN single point with band energies, 3 runs (34 atoms, 98 k-points, spin-polarised): from 56 s (bands at 44 k-points) to 61 s (bands at 45 k-points) on 16 vCPUs (AMD EPYC), summing to 2.9 min.", "Together these used 3.8 vCPU-hours."]}}